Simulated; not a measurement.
{"material": "amorphous Si₄₁B₃₄Ca₂₅ oxide", "nominal_atomic_percent": {"B": 13.18, "Ca": 9.69, "O": 61.24, "Si": 15.89}, "how_its_cells_were_made": "The learned potential PET-MAD-S 1.6 cooled 6 melts of about 101 atoms (starting temperature 3900 to 4300 K) at 110 to 120 K/ps, with its pressure corrected to DFT's, to 45% of their starting temperature, and then to 300 K in a few ps. VASP, in r²SCAN+rVV10 without spin, then relaxed each glass's atoms and volume at 0 K. Springs kept the hot anions from pairing. So fast a quench leaves more disorder than a real glass has, and the composition may really crystallise or unmix.", "caution": "Some of these results are doubtful; see the notes after them.", "cell": "Number 2 of 6. One cell's values scatter about the glass's.", "atoms_in_the_cell": {"B": 12, "Ca": 10, "O": 60, "Si": 16}, "structure": {"method": "A learned potential's quench, last relaxed in r²SCAN+rVV10 by our DFT code.", "cubic_cell_side_angstrom": 10.917, "positions_angstrom": {"B": [[3.6, 0.07, 0.34], [10.89, 3.42, 3.28], [2.93, 3.85, 8.93], [9.68, 8.03, 3.07], [2.38, 10.28, 2.5], [6.9, 3.34, 3.09], [7.69, 6.77, 0.01], [3.75, 5.84, 5.25], [4.91, 9.12, 10.1], [5.86, 0.5, 3.52], [0.69, 8.98, 6.65], [9.1, 10.56, 3.74]], "Ca": [[4.03, 1.31, 8.77], [4.76, 3.08, 5.36], [7.47, 1.24, 0.48], [8.68, 2.05, 5.72], [8.48, 8.86, 5.83], [4.53, 3.28, 0.81], [2.96, 10.59, 5.47], [8.9, 5.38, 4.6], [1.22, 6.68, 4.63], [1.13, 3.39, 6.11]], "O": [[7.67, 3.96, 8.13], [4.23, 10.3, 10.16], [5.35, 8.15, 6.34], [7.06, 6.76, 1.25], [2.41, 3.14, 8.02], [7.1, 3.48, 4.34], [9.33, 10.57, 8.01], [8.43, 7.85, 10.55], [3.52, 7.09, 4.69], [3.12, 10.18, 1.3], [5.24, 8.59, 8.9], [9.06, 6.23, 8.05], [0.5, 1.11, 0.92], [0.98, 9.82, 2.32], [5.05, 5.57, 5.66], [6.5, 0.37, 2.45], [2.6, 7.09, 2.34], [9.28, 1.97, 10.43], [9.7, 10.07, 0.72], [5.25, 0.69, 4.62], [2.75, 1.99, 5.28], [10.58, 1.75, 6.82], [1.6, 8.54, 5.82], [3.56, 4.37, 9.87], [9.89, 7.7, 1.76], [4.34, 10.5, 7.25], [10.78, 5.56, 6.17], [2.36, 0.63, 3.18], [1.26, 3.0, 3.45], [0.07, 8.23, 10.3], [0.79, 10.28, 7.12], [10.03, 3.44, 4.32], [3.08, 9.36, 3.51], [10.03, 7.18, 4.04], [0.71, 3.25, 10.55], [4.51, 5.96, 1.01], [2.76, 4.97, 5.35], [6.99, 9.83, 7.34], [0.79, 6.41, 8.52], [2.12, 4.76, 1.28], [3.54, 1.4, 0.16], [7.54, 1.47, 7.8], [10.57, 4.04, 2.06], [7.49, 5.72, 10.11], [3.92, 2.91, 3.07], [9.8, 0.48, 2.92], [0.02, 5.71, 0.04], [10.47, 8.16, 7.0], [8.56, 0.02, 4.9], [6.1, 2.46, 9.92], [6.43, 6.24, 7.78], [9.01, 9.19, 3.46], [6.73, 3.25, 1.85], [5.33, 2.77, 7.45], [5.22, 8.42, 0.31], [0.52, 0.93, 9.21], [2.34, 6.91, 10.62], [7.45, 6.83, 5.44], [5.18, 7.74, 2.81], [7.22, 10.62, 9.84]], "Si": [[10.78, 10.81, 1.73], [10.84, 1.81, 10.47], [10.52, 6.54, 7.41], [6.61, 2.71, 8.42], [7.68, 5.53, 8.52], [3.65, 7.9, 3.31], [7.77, 10.87, 8.4], [2.89, 6.16, 1.02], [5.4, 9.34, 7.47], [0.81, 6.82, 10.08], [6.09, 6.71, 6.27], [2.64, 2.14, 3.64], [9.72, 8.5, 0.36], [0.6, 4.37, 0.77], [10.73, 0.5, 7.81], [5.53, 7.23, 1.31]]}}, "density": {"method": "The volume that VASP's r²SCAN+rVV10 gave after the learned potential's quench.", "known_error": "It was 4% from the measured density (root mean square) in 45 oxide glasses and dense films.", "g_per_cm3": 2.48}, "thermal_conductivity": {"method": "Calculated by the harmonic theory of Allen and Feldman, in r²SCAN+rVV10 without spin, by our plane-wave PAW DFT code. That relaxed the cell's atoms again at its volume, to 0.003 eV/Å, and found its force constants by perturbation theory, at 500 eV and Γ. They were interpolated to 4×4×4 wavevectors, with the long-ranged forces of the Born charges. A mode's diffusivity sums its couplings to the others by the heat flux, and we gave that sum's delta function a Gaussian's standard deviation of 1.5 meV, which is four spacings of the lower half of the modes. The modes have Bose–Einstein statistics, and the structure is frozen at every temperature. Anharmonicity, the long free paths of sound waves, any electrons' heat and a film's interfaces are left out.", "known_error": "It usually reads low, and it failed its check on films. For about 55 bulk oxide glasses at room temperature, it gave a median 0.8 of the measured value, and 0.65 to 1.1 for eight in ten. About a quarter of those were measured as diffusivities, which we multiplied by our own heat capacities. For 19 oxide and nitride films the median was 0.8 too, but that range was 0.5 to 1.6, and it predicted the changes between one laboratory's films no better than assuming none. In–Zn and In–Ga–Zn oxides read 0.45 to 0.75, and no oxide of Hf or Zr could be checked. Other temperatures are nearly unchecked, and the cold values can be much lower still, as Si₃N₄'s was at 100 K.", "at_300_k_w_per_m_k": 0.73, "along_x_y_and_z_at_300_k_w_per_m_k": [0.68, 0.771, 0.738], "by_temperature_w_per_m_k": {"100 K": 0.42, "150 K": 0.549, "200 K": 0.632, "250 K": 0.688, "300 K": 0.73, "400 K": 0.786, "500 K": 0.821, "600 K": 0.844}}, "dielectric_response": {"method": "Perturbation theory in r²SCAN+rVV10 by our DFT code, on a shifted 2×2×2 mesh, with the ions' part from the harmonic modes at Γ. One soft mode can dominate that part in a cell.", "known_error": "These weren't themselves checked against measurements. In 356 oxide cells both constants were a median 2% above those of a method in VASP, whose static constant erred by about 25% against measured oxides. That one was 1.6 to 1.8 times too high for five of nine films with much La or Zr, and only 0.4 to 0.6 of the four highest measured constants, those of Nb₂O₅, SrTa₂O₆, LaLuO₃ and a bismuth borate.", "electronic_dielectric_constant": 2.45, "static_dielectric_constant": 6.71, "mean_born_charges_e": {"B": 2.05, "Ca": 2.36, "O": -1.65, "Si": 3.16}}, "notes_on_the_results": {"caution": ["In this cell, as last relaxed in r²SCAN+rVV10 by our DFT code, boron has only two neighbours within 2 Å at 3 of 12 sites. The learned potential's fast quench often leaves such atoms, which a real glass needn't have. In r²SCAN+rVV10, cells with them typically have a harmonic mode at 1,800 to 2,100 cm⁻¹, which cells without them lack."]}, "run_times": ["r²SCAN+rVV10 relaxation, perturbation theory with a field and Allen–Feldman sums in our DFT code (98 atoms): 518 s on 16 vCPUs (AMD EPYC)."]}